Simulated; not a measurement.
{"material": "AuZn on ZnO(000-1)", "family": "contacts to zinc oxide and gallium oxide", "design": {"semiconductor": "ZnO", "face": "(000-1)", "contact": "AuZn"}, "name": "AuZn on ZnO(000-1)", "semiconductor": "ZnO", "semiconductor_face": "(000-1)", "contact": "AuZn", "contact_structure": "relaxed from COD 1510322", "contact_space_group": "Pm-3m", "spin": "none, so any magnetic order is left out", "terminating_element": null, "segregated_element": null, "method": "Periodic cells of alternating semiconductor and contact, each with two interfaces and its own orientation of the contact, which takes the strain. The learned potential PET-MAD chose each cell's endings and arrangement. Our DFT code then relaxed all but the semiconductor's middle in r²SCAN (PAW, 480 eV). A barrier joins r²SCAN's Fermi level to the bulk's HSE06 band edges through the electrostatic potential in that middle, with spin–orbit coupling in the valence edge. It is the named face's, and the interface energy is the mean of that face's and the opposite one's. The interface energy is against the bulk semiconductor and the strained contact, whose strain energy is the learned potential's, at the chemical potentials given, which are in the middle of any range that is left free, and against the pure element for any added atoms. That with no reservoir has each cell at the potentials that favour it least, of those that the two crystals allow. A relaxation has settled once its forces are under 0.12 eV/Å and the next step promises under 0.03 eV, or once they are under 0.35 eV/Å and two steps have gained under 0.03 eV.", "check_against_measurements": {"summary": "This method failed its comparison with measurements on such contacts. Against published electron barriers of 28 contacts on ZnO and β-Ga₂O₃, it was 0.57 eV off (root mean square), and 0.28 eV too low on average. The difference between two contacts was 0.75 eV off, which is worse than the 0.25 eV of predicting none, as it makes barriers vary with the metal far more than measured ones do. Compounds and interface energies are unchecked. That comparison came before the search was made to favour stoichiometric faces, and a rerun of most of its cases was still worse than predicting none. The calculated gaps of ZnO and β-Ga₂O₃ are only 2.50 and 4.19 eV, against a measured 3.35 (as quoted in Allen's thesis, University of Canterbury, 2008) and 4.88 (as quoted by Mock et al., Physical Review B 96, 245205, 2017), so hole barriers are probably too low. So these values are this method's, and aren't known to be a real contact's.", "properties": {}}, "notes": ["with one cell, the barrier is that of the arrangement found, and another search could give a different one", "on this polar face the barrier is rough, as the potential's slope in the semiconductor's middle is followed in a straight line to the face", "every interface is clean and at 0 K; the search lets the outer 3 to 4 Å of each crystal mix, which for a reactive metal can take up most or all of the contact, as that may be only 11 Å thick", "the search is short and can miss the lowest arrangement, and the barriers have no image lowering or band bending", "the k-mesh is shifted to leave out the zone's centre, so states at a band's very edge aren't sampled; a negative barrier means that the Fermi level lies in the band, and its size is rough", "VASP supplied the band edges' small steps from the k-mesh to the true extrema, and the spin–orbit shift", "in choosing the cells, any more or less O than a stoichiometric face has was priced at whichever end of the semiconductor's range of chemical potentials favours it least", "the search could add or remove outer atoms, so the element that meets the contact needn't be the one that usually ends this face"], "caution": "Some of these results are doubtful; see the notes after them.", "electron_barrier_eV": 0.27, "hole_barrier_eV": 2.23, "hse06_band_gap_eV": 2.5, "interface_energy_J_per_m2": 0.94, "interface_energy_with_no_reservoir_J_per_m2": 0.97, "values_are": "means over the cells", "cells_without_a_result": 0, "barrier_standard_error_eV": 0.27, "barrier_standard_error_is": "from the 0.27 eV by which such a contact's cells usually scatter", "chemical_potentials_against_the_elements_eV": {"Zn": -0.22, "O": -3.05, "Au": -0.22}, "cells": [{"contact_face": "(111)", "contact_strains_percent": [-3.8, -3.8], "area_angstrom2": 63.6, "formula": "Au25O63Zn89", "electron_barrier_eV": 0.27, "hole_barrier_eV": 2.23, "interface_energy_J_per_m2": 0.94, "rough_electron_barrier_at_the_opposite_face_eV": 0.08, "k_mesh": [4, 4, 1], "largest_force_eV_per_angstrom": 0.078, "relaxation_settled": true, "thickest_mixed_layer_angstrom": 0.0, "contact_atoms": 51, "contact_atoms_over_3.6_angstrom_from_the_semiconductors": 31, "structure_from_the_learned_potential": {"lattice_angstrom": [[6.478, 5.61, 0.0], [-8.097, 2.805, 0.0], [-2.964, 0.206, 36.811]], "species": ["Au", "Au", "Au", "Au", "Zn", "Zn", "Zn", "Zn", "Au", "Au", "Au", "Au", "Au", "Zn", "Zn", "Zn", "Zn", "O", "O", "Zn", "Zn", "O", "Zn", "O", "O", "Zn", "O", "Zn", "O", "Zn", "O", "Zn", "Zn", "Zn", "O", "O", "Zn", "O", "O", "O", "O", "Zn", "Zn", "Zn", "Zn", "Zn", "Zn", "Zn", "Zn", "Zn", "O", "O", "O", "O", "O", "O", "O", "Zn", "Zn", "Zn", "Zn", "Zn", "Zn", "Zn", "O", "O", "O", "O", "O", "O", "O", "Zn", "Zn", "Zn", "Zn", "Zn", "Zn", "Zn", "O", "O", "O", "O", "O", "O", "O", "Zn", "Zn", "Zn", "Zn", "Zn", "Zn", "Zn", "O", "O", "O", "O", "O", "O", "O", "Zn", "Zn", "Zn", "Zn", "Zn", "Zn", "Zn", "O", "O", "O", "O", "O", "O", "O", "Zn", "Zn", "Zn", "Zn", "Zn", "Zn", "Zn", "O", "O", "O", "O", "O", "O", "O", "Zn", "Zn", "Zn", "Zn", "Zn", "Zn", "Zn", "O", "O", "O", "O", "O", "O", "O", "Zn", "Zn", "Zn", "Zn", "Au", "Au", "Au", "Au", "Zn", "Zn", "Zn", "Zn", "Au", "Au", "Au", "Au", "Zn", "Zn", "Zn", "Zn", "Au", "Au", "Au", "Au", "Zn", "Zn", "Zn", "Zn", "Au", "Au", "Au", "Au", "Zn", "Zn", "Zn", "Zn"], "cartesian_positions_angstrom": [[1.47, 4.526, -15.881], [-2.006, 1.533, -15.635], [-5.79, 2.913, -15.74], [-2.818, 5.93, -15.2], [-3.549, 3.429, -14.421], [0.8, 2.121, -14.552], [3.551, 4.929, -14.186], [-0.111, 6.3, -14.334], [6.076, 5.311, -13.436], [-4.136, 1.299, -12.994], [-4.793, 5.301, -13.061], [-1.673, 4.576, -12.906], [1.139, 4.299, -13.043], [-1.58, 1.966, -13.104], [-6.051, 3.052, -13.054], [-3.23, 5.602, -10.805], [3.196, 5.659, -10.738], [-1.627, 0.975, -10.158], [-6.487, 3.763, -10.156], [-0.002, 5.546, -10.831], [1.676, 2.839, -10.818], [-1.603, 6.55, -10.179], [-0.009, 0.016, -10.849], [3.296, 3.798, -10.119], [1.554, 6.531, -10.054], [-1.614, 2.898, -10.693], [-3.276, 3.752, -10.07], [-4.85, 2.782, -10.723], [0.052, 3.71, -10.043], [-1.61, 6.552, -8.168], [-0.001, 0.004, -7.547], [3.254, 3.755, -8.121], [1.598, 6.544, -8.072], [0.019, 3.741, -8.072], [-4.875, 2.817, -7.511], [-1.62, 2.805, -7.514], [-3.247, 3.752, -8.077], [1.648, 2.806, -7.508], [3.243, 5.625, -7.519], [-0.023, 5.614, -7.494], [-3.223, 5.631, -7.522], [-6.485, 3.754, -8.149], [-1.618, 0.943, -8.144], [-4.864, 2.812, -5.519], [-3.234, 5.62, -5.529], [-1.62, 2.803, -5.52], [-0.008, 5.616, -5.51], [-0.001, 0.002, -5.549], [1.627, 2.804, -5.519], [3.243, 5.614, -5.526], [-6.484, 3.741, -4.913], [3.242, 3.745, -4.913], [-3.238, 3.748, -4.917], [-1.622, 6.556, -4.91], [-1.615, 0.934, -4.914], [0.003, 3.741, -4.914], [1.621, 6.549, -4.915], [-6.478, 3.74, -2.929], [3.239, 3.74, -2.929], [-3.239, 3.74, -2.929], [-1.619, 6.545, -2.929], [-1.619, 0.935, -2.929], [0.0, 3.74, -2.929], [1.619, 6.545, -2.929], [-4.858, 2.805, -2.296], [-3.239, 5.61, -2.296], [-1.619, 2.805, -2.296], [0.0, 5.61, -2.296], [0.0, 0.0, -2.296], [1.619, 2.805, -2.296], [3.239, 5.61, -2.296], [-4.858, 2.805, -0.316], [-3.239, 5.61, -0.316], [-1.619, 2.805, -0.316], [0.0, 5.61, -0.316], [0.0, 0.0, -0.316], [1.619, 2.805, -0.316], [3.239, 5.61, -0.316], [-6.478, 3.74, 0.316], [3.239, 3.74, 0.316], [-3.239, 3.74, 0.316], [-1.619, 6.545, 0.316], [-1.619, 0.935, 0.316], [0.0, 3.74, 0.316], [1.619, 6.545, 0.316], [-6.478, 3.74, 2.296], [3.239, 3.74, 2.296], [-3.239, 3.74, 2.296], [-1.619, 6.545, 2.296], [-1.619, 0.935, 2.296], [0.0, 3.74, 2.296], [1.619, 6.545, 2.296], [-4.858, 2.805, 2.929], [-3.239, 5.61, 2.929], [-1.619, 2.805, 2.929], [0.0, 5.61, 2.929], [0.0, 0.0, 2.929], [1.619, 2.805, 2.929], [3.239, 5.61, 2.929], [-4.865, 2.81, 4.907], [-3.246, 5.609, 4.899], [-1.624, 2.792, 4.899], [0.003, 5.608, 4.9], [0.009, -0.004, 4.909], [1.61, 2.79, 4.908], [3.238, 5.606, 4.897], [-6.478, 3.735, 5.568], [3.23, 3.739, 5.532], [-3.234, 3.74, 5.531], [-1.622, 6.534, 5.529], [-1.62, 0.925, 5.539], [-0.01, 3.738, 5.528], [1.624, 6.546, 5.533], [-1.611, 0.897, 7.508], [3.2, 3.739, 7.498], [-1.63, 6.511, 7.496], [-0.032, 3.744, 7.494], [1.641, 6.564, 7.5], [-3.214, 3.743, 7.496], [-6.473, 3.729, 7.564], [-1.624, 8.368, 8.135], [1.581, 2.823, 8.129], [-4.815, 2.811, 8.148], [-3.275, 5.616, 8.139], [0.023, 5.62, 8.123], [-1.624, 2.766, 8.151], [3.235, 5.601, 8.177], [-3.352, 5.647, 10.098], [-1.618, 2.68, 10.116], [0.082, 5.662, 10.08], [-1.546, 8.223, 10.105], [1.409, 2.832, 10.094], [-4.713, 2.944, 10.119], [3.233, 5.596, 10.133], [-6.461, 3.736, 10.452], [-0.146, 3.822, 10.786], [-1.634, 6.372, 10.776], [-3.088, 3.819, 10.839], [-1.556, 0.793, 10.774], [3.081, 3.726, 10.783], [1.68, 6.651, 10.782], [-1.627, 4.704, 12.108], [-1.196, 0.409, 12.645], [2.602, 3.566, 12.64], [1.722, 7.066, 12.664], [-6.531, 3.684, 12.75], [-2.454, 2.344, 13.878], [0.529, 4.975, 13.758], [-3.129, 6.461, 13.844], [-4.294, 4.121, 13.986], [-0.748, 7.301, 14.146], [0.104, 2.416, 14.132], [3.134, 5.528, 14.514], [-1.758, 4.59, 15.47], [2.409, 3.106, 15.32], [-0.99, 0.358, 15.657], [-4.899, 1.909, 15.394], [-6.27, 3.722, 16.716], [-2.593, 2.305, 16.684], [-3.404, 6.365, 16.654], [1.05, 5.134, 16.557], [3.389, 5.564, 17.833], [-0.834, 6.926, 16.936], [-0.012, 2.766, 16.886], [-3.923, 4.148, 17.999], [-0.541, 0.527, 18.332], [-4.969, 1.773, 18.241], [2.309, 3.182, 18.177], [-1.373, 4.627, 18.22], [0.987, 5.039, 19.459], [-3.365, 6.44, 19.547], [-2.42, 2.266, 19.52], [-6.263, 3.81, 19.601], [3.302, 5.555, 20.624], [-0.778, 6.981, 19.742], [0.063, 2.746, 20.269], [-4.014, 4.188, 21.066]]}, "structure_relaxed_in_r2scan": {"lattice_angstrom": [[6.478, 5.61, 0.0], [-8.097, 2.805, 0.0], [-2.958, 0.193, 36.736]], "species": ["Au", "Au", "Au", "Au", "Zn", "Zn", "Zn", "Zn", "Au", "Au", "Au", "Au", "Au", "Zn", "Zn", "Zn", "Zn", "O", "O", "Zn", "Zn", "O", "Zn", "O", "O", "Zn", "O", "Zn", "O", "Zn", "O", "Zn", "Zn", "Zn", "O", "O", "Zn", "O", "O", "O", "O", "Zn", "Zn", "Zn", "Zn", "Zn", "Zn", "Zn", "Zn", "Zn", "O", "O", "O", "O", "O", "O", "O", "Zn", "Zn", "Zn", "Zn", "Zn", "Zn", "Zn", "O", "O", "O", "O", "O", "O", "O", "Zn", "Zn", "Zn", "Zn", "Zn", "Zn", "Zn", "O", "O", "O", "O", "O", "O", "O", "Zn", "Zn", "Zn", "Zn", "Zn", "Zn", "Zn", "O", "O", "O", "O", "O", "O", "O", "Zn", "Zn", "Zn", "Zn", "Zn", "Zn", "Zn", "O", "O", "O", "O", "O", "O", "O", "Zn", "Zn", "Zn", "Zn", "Zn", "Zn", "Zn", "O", "O", "O", "O", "O", "O", "O", "Zn", "Zn", "Zn", "Zn", "Zn", "Zn", "Zn", "O", "O", "O", "O", "O", "O", "O", "Zn", "Zn", "Zn", "Zn", "Au", "Au", "Au", "Au", "Zn", "Zn", "Zn", "Zn", "Au", "Au", "Au", "Au", "Zn", "Zn", "Zn", "Zn", "Au", "Au", "Au", "Au", "Zn", "Zn", "Zn", "Zn", "Au", "Au", "Au", "Au", "Zn", "Zn", "Zn", "Zn"], "cartesian_positions_angstrom": [[1.424, 4.552, -15.872], [-1.985, 1.559, -15.665], [-5.847, 2.944, -15.664], [-2.811, 5.923, -15.133], [-3.556, 3.402, -14.349], [0.726, 2.112, -14.525], [3.563, 4.976, -14.206], [-0.119, 6.294, -14.326], [6.092, 5.285, -13.431], [-4.234, 1.28, -12.994], [-4.767, 5.349, -13.04], [-1.627, 4.495, -12.907], [1.154, 4.277, -13.042], [-1.639, 1.891, -13.104], [-6.07, 3.124, -13.014], [-3.225, 5.582, -10.804], [3.184, 5.646, -10.756], [-1.633, 0.968, -10.191], [-6.492, 3.763, -10.154], [0.003, 5.531, -10.848], [1.691, 2.831, -10.827], [-1.602, 6.534, -10.197], [-0.002, 0.006, -10.878], [3.31, 3.791, -10.122], [1.549, 6.517, -10.055], [-1.605, 2.895, -10.703], [-3.277, 3.732, -10.076], [-4.86, 2.768, -10.747], [0.066, 3.693, -10.048], [-1.608, 6.545, -8.195], [-0.005, -0.001, -7.553], [3.258, 3.75, -8.136], [1.599, 6.54, -8.087], [0.026, 3.737, -8.086], [-4.877, 2.812, -7.506], [-1.617, 2.796, -7.518], [-3.248, 3.743, -8.093], [1.654, 2.802, -7.502], [3.249, 5.623, -7.521], [-0.023, 5.609, -7.493], [-3.218, 5.623, -7.521], [-6.484, 3.752, -8.164], [-1.618, 0.94, -8.181], [-4.864, 2.81, -5.523], [-3.23, 5.618, -5.537], [-1.619, 2.8, -5.532], [-0.008, 5.614, -5.515], [-0.002, 0.001, -5.562], [1.629, 2.803, -5.522], [3.246, 5.613, -5.534], [-6.487, 3.737, -4.91], [3.246, 3.744, -4.91], [-3.237, 3.744, -4.915], [-1.621, 6.557, -4.907], [-1.613, 0.934, -4.912], [0.002, 3.737, -4.911], [1.623, 6.545, -4.912], [-6.478, 3.74, -2.929], [3.239, 3.74, -2.929], [-3.239, 3.74, -2.929], [-1.619, 6.545, -2.929], [-1.619, 0.935, -2.929], [0.0, 3.74, -2.929], [1.619, 6.545, -2.929], [-4.858, 2.805, -2.296], [-3.239, 5.61, -2.296], [-1.619, 2.805, -2.296], [0.0, 5.61, -2.296], [0.0, 0.0, -2.296], [1.619, 2.805, -2.296], [3.239, 5.61, -2.296], [-4.858, 2.805, -0.316], [-3.239, 5.61, -0.316], [-1.619, 2.805, -0.316], [0.0, 5.61, -0.316], [0.0, 0.0, -0.316], [1.619, 2.805, -0.316], [3.239, 5.61, -0.316], [-6.478, 3.74, 0.316], [3.239, 3.74, 0.316], [-3.239, 3.74, 0.316], [-1.619, 6.545, 0.316], [-1.619, 0.935, 0.316], [0.0, 3.74, 0.316], [1.619, 6.545, 0.316], [-6.478, 3.74, 2.296], [3.239, 3.74, 2.296], [-3.239, 3.74, 2.296], [-1.619, 6.545, 2.296], [-1.619, 0.935, 2.296], [0.0, 3.74, 2.296], [1.619, 6.545, 2.296], [-4.858, 2.805, 2.929], [-3.239, 5.61, 2.929], [-1.619, 2.805, 2.929], [0.0, 5.61, 2.929], [0.0, 0.0, 2.929], [1.619, 2.805, 2.929], [3.239, 5.61, 2.929], [-4.857, 2.81, 4.91], [-3.241, 5.61, 4.902], [-1.618, 2.791, 4.901], [0.011, 5.609, 4.905], [0.014, -0.005, 4.913], [1.616, 2.792, 4.913], [3.245, 5.606, 4.9], [-6.471, 3.734, 5.562], [3.236, 3.739, 5.533], [-3.227, 3.74, 5.53], [-1.616, 6.533, 5.528], [-1.614, 0.924, 5.541], [-0.006, 3.738, 5.527], [1.632, 6.546, 5.533], [-1.602, 0.895, 7.516], [3.214, 3.744, 7.506], [-1.618, 6.507, 7.501], [-0.027, 3.743, 7.498], [1.661, 6.561, 7.506], [-3.198, 3.743, 7.5], [-6.461, 3.724, 7.561], [-1.611, 8.364, 8.132], [1.59, 2.818, 8.113], [-4.801, 2.812, 8.142], [-3.264, 5.612, 8.141], [0.038, 5.62, 8.118], [-1.613, 2.762, 8.161], [3.249, 5.6, 8.194], [-3.332, 5.651, 10.108], [-1.602, 2.674, 10.139], [0.112, 5.659, 10.079], [-1.52, 8.224, 10.107], [1.424, 2.818, 10.08], [-4.699, 2.956, 10.116], [3.262, 5.601, 10.17], [-6.444, 3.733, 10.468], [-0.121, 3.82, 10.77], [-1.606, 6.368, 10.757], [-3.068, 3.82, 10.846], [-1.516, 0.787, 10.786], [3.09, 3.718, 10.763], [1.7, 6.665, 10.773], [-1.592, 4.72, 12.097], [-1.121, 0.439, 12.678], [2.602, 3.497, 12.62], [1.664, 7.111, 12.655], [-6.452, 3.736, 12.821], [-2.491, 2.306, 13.87], [0.577, 4.985, 13.73], [-3.167, 6.5, 13.84], [-4.234, 4.149, 14.137], [-0.775, 7.262, 14.034], [0.04, 2.458, 14.061], [3.111, 5.525, 14.427], [-1.719, 4.601, 15.36], [2.378, 3.125, 15.284], [-1.046, 0.334, 15.708], [-4.913, 1.904, 15.367], [-6.28, 3.727, 16.694], [-2.633, 2.366, 16.664], [-3.409, 6.31, 16.623], [1.042, 5.122, 16.558], [3.364, 5.572, 17.788], [-0.84, 6.923, 16.855], [-0.053, 2.747, 16.803], [-3.999, 4.156, 18.053], [-0.573, 0.526, 18.348], [-5.022, 1.778, 18.22], [2.246, 3.174, 18.139], [-1.442, 4.622, 18.147], [0.934, 5.033, 19.385], [-3.365, 6.477, 19.503], [-2.402, 2.271, 19.46], [-6.337, 3.836, 19.644], [3.258, 5.537, 20.572], [-0.796, 6.996, 19.747], [0.044, 2.779, 20.37], [-4.025, 4.185, 21.007]]}}], "notes_on_the_results": {"notes": ["at electron barriers under 0.37 eV the Fermi level is inside r²SCAN's own conduction band, whose electrons may hold the barrier up"]}, "run_times": ["structure search with the learned potential PET-MAD (177 atoms): 627 s on 16 vCPUs (Intel Xeon).", "r²SCAN relaxation in our DFT code (177 atoms): 202 s on 16 vCPUs (Intel Xeon).", "r²SCAN single point in our DFT code (177 atoms): 1,626 s on 16 vCPUs (Intel Xeon)."]}